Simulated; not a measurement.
{"subject": "Diffusion of one Ru adatom on Rh(111) under 3% of biaxial tension", "series": ["Adatoms on Rh(111) under 3% of biaxial tension, in which the adatom changes", "Ru adatoms on Rh(111), under strain, in which the biaxial strain changes"], "substrate": "The cell has Rh₆₄ and one adatom, in 11.01 × 11.01 Å at 60°, and is 22.1 Å high. It was cut from the fcc crystal (a = 3.780 Å in PBEsol), with close-packed rows along x, and its lowest 32 atoms are held. The clean slab was relaxed in each semilocal method, also from one random shake, which found nothing lower by over 0.02 eV. No other reconstruction was tried, whatever the real face does.", "method": {"PBEsol": "Plane-wave PAW in the DFT code, with a cutoff of 420 eV (the middle of a smooth one), 3 × 3 k-points centred on Γ, Gaussian smearing of 0.15 eV extrapolated to zero, and a dipole correction. Spin is collinear, with a free moment. Each site and saddle is converged to 0.03 eV/Å on DFT's own forces, and each saddle's DFT curvature along its path is negative or nearly zero, unless a doubt says otherwise. Forces had an SCF tolerance of 1e-6 eV an atom, which is looser than the default. Each energy had the default, and the program's search for lower electronic states. In a magnetic slab that search keeps the order of the slab's moments.", "r²SCAN+rVV10": "Converged in the same way at its own lattice constant (+0.2%), with a cutoff of 450 eV. Its points began at PBEsol's, and it had no search of its own for other sites or paths.", "RPBE": "Converged in the same way at its own lattice constant (+1.9%), with a cutoff of 420 eV. Its points began at PBEsol's, and it had no search of its own for other sites or paths.", "search": "The learned potential PET-MAD-S v1.6.0, corrected to this case's 14 PBEsol points, proposed the structures. From 6 unlike places it found 2 sites and traced 2 paths between sites, and 4 exchanges with one surface atom, of which DFT followed the lowest if it came within about 0.6 eV of the hops. Every energy here is DFT's, but which sites a saddle joins, and the stability of each point in other directions, rest on that corrected potential. An exchange that DFT didn't follow can still end far below the adatom's lowest site.", "left_out": "The energies have no zero-point or thermal part, and no spin–orbit coupling. The cell is neutral, and the surface has no defects but those named."}, "known_errors": ["No measurement on a strained, capped, alloyed or partly covered metal was compared. Against 87 measured barriers on flat faces, mostly of metals, r²SCAN+rVV10's median error is 26% (0.08 eV), more often too high than too low, which misses our mark of 20%. Between cases that share an adatom or a substrate and differ by over 0.1 eV, it has the right order in 169 of 186 pairs, with a mean error of 47% of the mean difference. The measurements have errors too, and those of different laboratories sometimes differ severalfold. On the 67 that all three have, the median errors are 25% in r²SCAN+rVV10, 26% in PBEsol and 19% in RPBE.", "Against 26 measured adsorption energies of metal atoms, nearly all on metals, r²SCAN+rVV10's median error is 26% (0.53 eV; always guessing the measured median gives 15%), and it binds too strongly in 21. That misses our mark of 10%.", "A harder search from other starts, begun on another potential, was made for 24 random cases of this sort. It changed none of 31 barriers by over 0.03 eV, and 2 more had a value in only one of the searches. Rearranged structures are only met by chance, and it met one over 0.1 eV below the usual search's lowest in 1 of those cases. In one its lowest site was 1.6 eV (20%) higher.", "In 15 random cases on flat metals, two more layers with a finer k-mesh and more vacuum changed barriers by a mean of 0.01 eV (2% of their mean size) and at most 0.03 eV, and adsorption energies by a mean of 0.04 eV (1% or less of their mean size) and at most 0.14 eV. In 1 case the larger cell gave no barrier. In one more the two cells' lowest sites were unlike structures, 2.8 eV apart.", "In 11 random cases on flat metals, a wider cell changed barriers by a mean of 0.01 eV (3% of their mean size) and at most 0.07 eV, and adsorption energies by a mean of 0.04 eV (1% of their mean size) and at most 0.11 eV. In one more the two cells' lowest sites were unlike structures, 1.1 eV apart."], "meanings": "An adsorption energy is from the clean slab and the free atom, and is negative where the atom binds. A barrier for hopping is the highest saddle on the lowest route that was found from the adatom's lowest site to a copy of it, less that site's energy. A structure counts as rearranged, and not as a site, if an atom of the slab has left its place, or if the adatom lies over 2 Å below where it would touch the slab from above (by covalent radii).", "doubts": ["Some of these results are doubtful; see the notes after them."], "energies_eV": {"barrier for hopping, in the easiest direction": {"PBEsol": 0.502, "r²SCAN+rVV10": 0.212, "RPBE": 0.349}, "adsorption energy": {"PBEsol": -5.802, "r²SCAN+rVV10": -4.743, "RPBE": -4.275}}, "agreement_between_methods": ["The barrier for hopping spans 0.290 eV among these 3 methods, or 82% of their mean size.", "The adsorption energy spans 1.527 eV among these 3 methods, or 31% of their mean size.", "They agree on the sign of each energy that more than one of them gives."], "rates_per_second": {"about": "At 25, 100, 250 and 400 °C, for crossing one copy of that saddle from the site that its barrier counts from, by transition-state theory with no tunnelling or recrossing. Every method takes PBEsol's prefactors, which treat the adatom alone, on a held slab, as a quantum harmonic oscillator. The prefactors haven't been checked against measurements, and an error of 0.1 eV in a barrier changes a rate 49-fold at 25 °C and 5.6-fold at 400 °C.", "hopping, in the easiest direction": {"prefactor": "4.8e12, 4.7e12, 4.7e12, 4.7e12 (from vibrations of 4.5, 4.5 and 5.8 THz at the site, and 4.7 and 5.4 THz across the saddle)", "PBEsol": "1.6e4, 7.9e5, 6.9e7, 8.2e8", "r²SCAN+rVV10": "1.2e9, 6.5e9, 4.3e10, 1.2e11", "RPBE": "6.0e6, 9.2e7, 2.0e9, 1.1e10", "fastest_over_slowest": "8.0e4, 8.3e3, 6.2e2, 1.5e2"}}, "routes_in_PBEsol": {"barrier for hopping, in the easiest direction": "Routes of this height span the whole plane. On the corrected potential one of them has 2 moves, of 1.6 and 1.6 Å, and advances by (-1.4, -2.4) Å."}, "sites_and_saddles_in_PBEsol": {"lowest site": {"place": "an hcp hollow (above an atom of the second layer)", "nearest_neighbours_A": "3 Rh at 2.32", "height_over_the_clean_slab's_outermost_atom_A": 1.42, "most_displaced_atom_of_the_slab": "Rh, by 0.28 Å", "adatom's_Bader_charge_e": 0.17, "adatom's_Hirshfeld_moment_muB": 0.0, "change_in_the_work_function_eV": -0.32, "atoms_around_the_adatom_A": "Ru 0.00 0.00 0.00; Rh 0.00 -1.86 -1.38; Rh -1.61 0.93 -1.38; Rh 1.61 0.93 -1.38; Rh 0.00 0.00 -3.44; Rh -2.75 -1.59 -1.41; Rh 2.75 -1.59 -1.41; Rh 0.00 3.18 -1.41"}, "saddle of the hop": {"energy_over_the_lowest_site_eV": 0.502, "place": "0.2 Å from a bridge", "nearest_neighbours_A": "1 Rh at 2.30, 1 Rh at 2.31, 1 Rh at 2.67", "height_over_the_clean_slab's_outermost_atom_A": 1.66, "most_displaced_atom_of_the_slab": "Rh, by 0.24 Å", "adatom's_Bader_charge_e": 0.18, "adatom's_Hirshfeld_moment_muB": 1.59, "cell's_moment_muB": 2.36, "change_in_the_work_function_eV": -0.39, "adatom's_rough_share_of_the_motion_along_the_path": 0.81, "atoms_around_the_adatom_A": "Ru 0.00 0.00 0.00; Rh -0.65 1.49 -1.63; Rh 0.97 -1.31 -1.63; Rh -1.87 -1.08 -1.57; Rh 2.22 1.28 -1.60; Rh 0.85 0.49 -3.73; Rh -3.31 1.32 -1.65; Rh -0.51 -3.52 -1.65; Rh 0.87 3.71 -1.66; Rh 3.65 -1.10 -1.66"}, "other site 1": {"energy_over_the_lowest_site_eV": 0.237, "place": "an fcc hollow (above no atom of the second layer)", "nearest_neighbours_A": "3 Rh at 2.29", "height_over_the_clean_slab's_outermost_atom_A": 1.42, "most_displaced_atom_of_the_slab": "Rh, by 0.28 Å", "adatom's_Bader_charge_e": 0.18, "adatom's_Hirshfeld_moment_muB": 0.11, "cell's_moment_muB": 0.2, "change_in_the_work_function_eV": -0.31, "atoms_around_the_adatom_A": "Ru 0.00 0.00 0.00; Rh 0.00 1.86 -1.35; Rh 1.61 -0.93 -1.35; Rh -1.61 -0.93 -1.35; Rh -2.78 1.61 -1.40; Rh 2.78 1.61 -1.40; Rh 0.00 -3.22 -1.40; Rh -1.36 0.78 -3.47; Rh 1.36 0.78 -3.47; Rh 0.00 -1.57 -3.47"}}, "clean_surface": {"work_function_eV": {"PBEsol": 5.21, "r²SCAN+rVV10": 5.06, "RPBE": 4.87}, "top_layer's_d_band_centre_from_the_Fermi_level_eV": {"PBEsol": {"Rh": -1.69}}, "largest_Hirshfeld_moment_of_an_atom_muB": {"PBEsol": 0.0, "r²SCAN+rVV10": 0.75, "RPBE": 0.0}}, "free_atom": {"moment_muB": {"PBEsol": 4.0, "r²SCAN+rVV10": 4.0, "RPBE": 4.0}}, "notes_on_the_results": {"doubts": ["The methods give the adatom unlike spins at its lowest site, with 0.0 μB in PBEsol, 2.1 μB in r²SCAN+rVV10 and 0.5 μB in RPBE.", "The clean slab is magnetic in r²SCAN+rVV10 (up to 0.75 μB on an atom), but not in PBEsol and RPBE. That magnetism may be an error of the functional, which its values then carry."]}, "run_times": ["r²SCAN+rVV10 relaxation of a bulk metal in the DFT code (1 atoms): 9 s on 8 vCPUs (AMD EPYC).", "r²SCAN+rVV10 relaxation of a clean slab (64 atoms): 1,009 s on 16 vCPUs (AMD EPYC).", "PBEsol relaxation of a bulk metal in the DFT code (1 atoms): 8 s on 8 vCPUs (AMD EPYC).", "PBEsol relaxation of a clean slab, 2 runs (64 atoms): 43 to 320 s each on 16 vCPUs (AMD EPYC).", "search for sites and paths on the learned potential PET-MAD-S v1.6.0 (65 atoms): 143 s on 8 vCPUs (Intel Xeon).", "PBEsol single points that steer the search in the DFT code, 3 runs (65 atoms): 252 to 700 s each on 16 vCPUs (AMD EPYC 9755, Intel Xeon).", "search for sites and paths on the learned potential PET-MAD-S v1.6.0, corrected to the DFT points so far, 2 runs (65 atoms): 168 to 284 s each on 8 vCPUs (AMD EPYC).", "PBEsol points that settle a minimum, and its search for lower states, in the DFT code, 2 runs (65 atoms): 374 to 656 s each on 16 vCPUs (AMD EPYC, Intel Xeon).", "PBEsol points that settle a saddle, and its search for lower states, in the DFT code (65 atoms): 599 s on 16 vCPUs (Intel Xeon).", "PBEsol single point of a clean slab, with the search for lower states, in the DFT code (64 atoms): 459 s on 16 vCPUs (Intel Xeon).", "PBEsol states of a free atom in the DFT code (1 atoms): 14 s on 8 vCPUs (AMD EPYC).", "PBEsol single points for the adatom's vibrations in the DFT code, 2 runs (65 atoms): 153 to 322 s each on 16 vCPUs (AMD EPYC).", "r²SCAN+rVV10 single point of a clean slab, with the search for lower states, in the DFT code (64 atoms): 420 s on 16 vCPUs (Intel Xeon).", "r²SCAN+rVV10 states of a free atom in the DFT code (1 atoms): 40 s on 8 vCPUs (AMD EPYC).", "r²SCAN+rVV10 points that settle a minimum, and its search for lower states, in the DFT code, 2 runs (65 atoms): 1,236 to 2,052 s each on 16 vCPUs (AMD EPYC 9755).", "r²SCAN+rVV10 points that settle a saddle, and its search for lower states, in the DFT code (65 atoms): 1,263 s on 16 vCPUs (Intel Xeon).", "RPBE relaxation of a bulk metal in the DFT code (1 atoms): 8 s on 8 vCPUs (AMD EPYC).", "RPBE relaxation of a clean slab, 2 runs (64 atoms): 197 to 664 s each on 16 vCPUs (AMD EPYC, Intel Xeon).", "RPBE single point of a clean slab, with the search for lower states, in the DFT code (64 atoms): 1,403 s on 16 vCPUs (Intel Xeon).", "RPBE states of a free atom in the DFT code (1 atoms): 16 s on 8 vCPUs (AMD EPYC).", "RPBE points that settle a minimum, and its search for lower states, in the DFT code, 2 runs (65 atoms): 498 to 1,086 s each on 16 vCPUs (AMD EPYC, Intel Xeon).", "RPBE points that settle a saddle, and its search for lower states, in the DFT code (65 atoms): 916 s on 16 vCPUs (AMD EPYC)."]}